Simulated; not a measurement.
{"material": "amorphous Ge₅₀Si₁₁Se₃₉", "nominal_atomic_percent": {"Ge": 50.0, "Se": 39.0, "Si": 11.0}, "how_its_cells_were_made": "A learned potential (a NEP) cooled 6 melts of about 100 atoms (starting temperature 1200 K) at 0.7 K/ps, under 0.3 GPa, and another, PET-MAD, annealed them. VASP, in r²SCAN+rVV10 without spin, then relaxed each glass's atoms and volume at 0 K. The melts were cooled under a load, which was chosen to bring six trial glasses near their measured densities. So fast a quench leaves more disorder than a real glass has, and the composition may really crystallise or unmix.", "cell": "Number 1 of 6. One cell's values scatter about the glass's.", "atoms_in_the_cell": {"Ge": 50, "Se": 39, "Si": 11}, "structure": {"method": "A learned potential's quench, last relaxed in r²SCAN+rVV10 by our DFT code.", "cubic_cell_side_angstrom": 13.666, "positions_angstrom": {"Ge": [[7.64, 4.29, 2.85], [6.75, 9.44, 1.3], [11.2, 4.57, 13.58], [6.77, 7.6, 9.59], [9.04, 3.83, 9.82], [12.65, 3.16, 10.36], [3.79, 12.95, 4.92], [7.17, 7.11, 7.03], [7.0, 6.99, 0.98], [8.78, 0.72, 8.99], [6.39, 1.73, 3.47], [6.46, 13.4, 9.07], [11.35, 1.68, 6.69], [2.95, 8.35, 5.68], [9.8, 11.83, 3.92], [5.41, 4.36, 11.67], [11.36, 1.96, 12.13], [3.52, 4.15, 6.19], [2.24, 2.64, 11.32], [2.87, 9.61, 10.81], [13.28, 5.67, 10.79], [11.02, 9.04, 12.06], [1.59, 13.61, 6.08], [9.48, 1.72, 5.1], [0.41, 12.91, 10.18], [4.83, 13.54, 7.2], [7.45, 5.19, 12.88], [0.77, 1.59, 9.72], [9.16, 10.62, 1.57], [4.82, 12.98, 1.26], [0.2, 12.32, 7.74], [8.72, 12.41, 13.43], [3.39, 5.25, 8.51], [10.24, 11.44, 11.65], [0.85, 4.09, 1.08], [3.04, 7.62, 8.02], [12.03, 13.19, 11.76], [9.74, 6.95, 6.99], [5.66, 5.38, 9.48], [3.21, 8.99, 13.39], [4.51, 1.99, 11.89], [2.08, 4.99, 10.64], [8.04, 0.73, 1.43], [2.82, 0.87, 1.85], [2.82, 12.1, 10.39], [11.12, 3.42, 8.48], [11.07, 8.99, 0.95], [10.83, 6.58, 1.59], [6.17, 12.27, 12.89], [4.97, 13.38, 11.01]], "Se": [[3.28, 11.86, 8.02], [6.58, 12.89, 2.96], [0.87, 3.8, 6.72], [0.87, 2.12, 13.19], [11.59, 5.39, 7.18], [4.02, 2.09, 8.04], [0.95, 9.54, 5.26], [3.6, 5.78, 12.39], [12.09, 11.85, 4.73], [4.85, 1.89, 0.62], [7.11, 11.07, 9.23], [7.18, 3.87, 8.37], [3.95, 1.66, 4.02], [2.66, 6.23, 4.45], [13.23, 9.5, 1.91], [12.45, 6.28, 3.41], [12.19, 2.99, 1.7], [2.33, 11.31, 13.66], [10.29, 8.29, 8.94], [0.39, 1.01, 4.15], [12.68, 12.76, 0.4], [9.14, 5.81, 11.23], [8.52, 12.03, 5.96], [6.94, 9.15, 5.71], [10.04, 0.51, 3.04], [5.69, 9.84, 12.76], [4.7, 8.99, 9.1], [1.04, 8.59, 9.04], [4.73, 9.88, 2.64], [8.57, 3.62, 0.62], [6.18, 5.3, 5.57], [13.52, 5.86, 13.29], [8.85, 1.87, 11.22], [10.64, 8.49, 5.37], [9.72, 4.03, 4.39], [8.6, 6.75, 2.78], [13.39, 9.68, 11.83], [7.22, 1.71, 5.75], [5.13, 5.68, 1.86]], "Si": [[1.77, 1.8, 7.61], [11.96, 4.11, 3.69], [0.03, 9.96, 7.34], [5.09, 8.68, 4.54], [11.29, 9.55, 7.28], [9.17, 12.05, 9.6], [0.09, 10.79, 0.11], [4.92, 6.44, 4.02], [10.17, 11.59, 7.52], [11.81, 12.99, 6.78], [13.05, 2.69, 5.26]]}}, "density": {"method": "The volume that VASP's r²SCAN+rVV10 gave after the learned potential's quench.", "known_error": "It was about 4% under the measured density in 32 chalcogenide glasses and films.", "g_per_cm3": 4.57}, "thermal_conductivity": {"method": "Calculated by the harmonic theory of Allen and Feldman, in r²SCAN+rVV10 without spin, by our plane-wave PAW DFT code. That relaxed the cell's atoms again at its volume, to 0.003 eV/Å, and found its force constants by perturbation theory, at 300 eV and Γ. They were interpolated to 4×4×4 wavevectors. The long-ranged forces of the Born charges are left out in this cell, where the filled and empty levels at that k-point, which may be a defect's, lie within 0.5 eV, and the levels there are smeared by 0.05 eV. A mode's diffusivity sums its couplings to the others by the heat flux, and we gave that sum's delta function a Gaussian's standard deviation of 0.48 meV, which is four spacings of the lower half of the modes. The modes have Bose–Einstein statistics, and the structure is frozen at every temperature. Anharmonicity, the long free paths of sound waves, any electrons' heat and a film's interfaces are left out.", "known_error": "It usually reads low, and it failed its check on changes. For about 35 chalcogenide glasses and films at room temperature, it gave a median of about 0.75 of the measured value, and 0.6 to 1.15 for eight in ten. Most bulk selenides read about 0.7, as did Ge₂Sb₂Te₅, the best-measured film, while one laboratory's films and two Te-rich glasses mostly read high. It followed the changes among bulk Ge–Ga–Se glasses, but among like tellurides it did worse than assuming none. Other temperatures are unchecked, and many such glasses soften or crystallise below 600 K.", "at_300_k_w_per_m_k": 0.219, "along_x_y_and_z_at_300_k_w_per_m_k": [0.239, 0.212, 0.207], "by_temperature_w_per_m_k": {"100 K": 0.191, "150 K": 0.207, "200 K": 0.214, "250 K": 0.217, "300 K": 0.219, "400 K": 0.221, "500 K": 0.222, "600 K": 0.223}}, "run_times": ["r²SCAN+rVV10 relaxation, perturbation theory and Allen–Feldman sums in our DFT code (100 atoms): 699 s on 16 vCPUs (AMD EPYC)."]}